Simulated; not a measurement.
{"formula": "LiTa2SbO8", "space_group": "Cmmm", "property": "refractive index and optical absorption", "method": {"name": "r²SCAN by independent particles, moved to HSE06's gap, without excitons, local fields, phonons or spin–orbit coupling", "program": "dft", "known_error": "In our tests on 54 crystals with direct gaps over 1.2 eV, it missed the refractive index measured below the gap by 3% on average, while Abbe numbers were about a quarter too high, and absorption near the edge was often only half the measured."}, "notes": ["If p, d or f levels of Sb form a band edge, spin–orbit coupling mixes them, which can brighten a weak or forbidden transition, though not one that parity forbids, and can shrink the spread between polarisations.", "The onsets share the error of HSE06's gap. In our tests on 35 oxides of early transition metals to which it gave over 4 eV, HSE06's gap was always wider than the measured one, mostly an edge of absorption, by 1.0 eV on average.", "The remaining notes are on the crystal's structure and ground state.", "The gap in r²SCAN is typically 20 to 30% too narrow, by our tests."], "structure": {"cell": {"a": 6.534, "b": 6.709, "c": 6.203}, "sites": [["Li", "2a", 0, 0, 0], ["Ta", "4l", 0, 0.5, 0.2389], ["Sb", "2d", 0, 0, 0.5], ["O", "4i", 0, 0.3128, 0], ["O", "4j", 0, 0.3022, 0.5], ["O", "8o", 0.2035, 0, 0.2689]], "relaxed_in": "r²SCAN", "starting_structure": "a calculated one from the Alexandria database"}, "values": {"refractive_index_at_long_wavelengths": 2.05, "electronic_permittivity": 4.18, "refractive_index_at_589_nm": 2.09, "refractive_index_at_589_nm_by_polarisation": {"along a": 2.15, "along b": 1.96, "along c": 2.15}, "birefringence_at_long_wavelengths": 0.18, "birefringence_at_589_nm": 0.193, "abbe_number": 35, "onset_of_direct_absorption_at_1_per_μm_eV": 4.77, "onset_above_band_gap_eV": 0.7, "onset_of_direct_absorption_at_10_per_μm_eV": 5.91, "direct_absorption_at_589_nm_per_μm": 0, "efficiency_of_an_ideal_solar_cell_0.5_μm_thick_by_direct_absorption_percent": 0.0}, "ground_state": {"method": "r²SCAN", "program": "dft", "energy_above_hull_meV_per_atom": 21, "magnetic_order": "none"}, "notes_on_the_results": {"notes": ["Every transition is moved up by 1.11 eV, which makes the least direct gap 4.07 eV, as in HSE06. That is also its band gap.", "The transition across r²SCAN's least direct gap, at Γ, is forbidden or nearly so: its Kane energy 2|p|²/m is under 0.01 eV. The first transition at that point whose mean Kane energy is 1 eV or more lies 2.39 eV higher.", "Direct absorption that is under 1 per μm, but can still matter in a thick piece, begins at the least direct gap of 4.07 eV.", "Some polarisation reaches 1 per μm at 4.67 eV, and at 5.10 eV all of them do, a spread of 0.43 eV. By axis, it is first reached at 4.67 eV along a, 4.78 eV along b and 5.10 eV along c.", "Up to 11 eV, the mean ε₂, smoothed by 0.1 eV, has a peak of 7.4 at 6.9 eV."]}, "run_times": {"this_property": ["HSE06 single point with band energies (12 atoms, 64 k-points, bands at 1 k-point): 11 s on 16 vCPUs (Intel Xeon).", "r²SCAN single point with independent-particle optics (12 atoms, 108 k-points, 88 bands, k·p interpolation between the k-points): 72 s on 4 vCPUs (Intel Xeon).", "r²SCAN single point with independent-particle optics (12 atoms, 108 k-points, 1 k-point for the optics, 29 empty bands): 20 s on 4 vCPUs (Intel Xeon).", "Together these used 9.1 vCPU-minutes."]}}